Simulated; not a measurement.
{"subject": "A step of wet etching: the Si–Si bond of SiH(OH)–SiH₂ in the ring SiH(OH)(SiH₂)₅, attacked in water by water, with 3 further water molecules", "context": "The cluster is a free molecule that stands for one site of amorphous silicon, with no lattice to hold it. The etchant is met in rinses and every aqueous bath. Clusters and etchants are crossed systematically, so this needn't be a workable etch, and one step's rate isn't a film's etch rate.", "cluster_smiles": "O[SiH:1]1[SiH2][SiH2][SiH2][SiH2][SiH2:2]1", "etchant_smiles": "[OH2:3]", "numbered_atoms": "1 is the centre, 2 leaves it, and 3 or an atom like it attacks. Protons on N, O, S and halogens are free to move, so the names are of the starting forms.", "total_charge": 0, "method": {"search": "A learned potential (OrbMol-v2), with a correction for the solvent that we fitted to DFT, searched at random for the complexes, intermediates and saddles, with protons passing directly or by way of the other molecules. It kept only paths on which the named etchant breaks the named bond, though a water may bind the centre too, and which leave the cluster's other bonds whole. So an attack by another of the molecules, on another bond or on a capping group may be faster. Most of that search ran on a quicker network that we taught to copy the potential, which then refined the lowest. All structures are closed shells, so no path by way of radicals, or of the solid's own electrons and holes, was searched.", "structures_and_vibrations": "B3LYP-D4 in PySCF, in a C-PCM continuum of water with SMD's radii (but at least 2 Å for metals), then converged the lowest candidates, followed each saddle downhill to both its ends by relaxations in short steps, and gave the vibrations, by differences of its forces. Its basis is def2-SVP on H to F, and def2-TZVP on heavier atoms without the main groups' f functions, with diffuse functions on N, chalcogens and halogens. Every structure, vibration and energy here is from DFT or beyond. ", "energies": "Final energies are single points by PySCF, in the def2-TZVPD basis with density fitting, in SMD's continuum of water at 25 °C, with SMD18's radii for Br and I and at least 2 Å for each metal. Elements past Kr have def2's scalar-relativistic core potentials, and there is no other relativity, no spin–orbit coupling and no counterpoise correction. The second continuum is C-PCM, with 1.2 times the van der Waals radii (1.32 Å for H, and at least 2.4 Å for metals) and no surface tensions. The values in a vacuum are on the same structures. There most ions with two or more negative charges don't bind their last electrons, which only the basis holds in. CCSD(T) is a composite estimate of its basis limit in a vacuum, with ωB97M-V's solvation energy added: Hartree–Fock in quadruple zeta, MP2's correlation extrapolated from triple and quadruple zeta (both by PySCF), and Psi4's DLPNO-CCSD(T) less its local MP2 in triple zeta, with its normal cut-offs, but for a tight one on pairs and looser ones on triples. The bases are jun-cc-pV(n+d)Z for H, B to F and Al to Cl, cc-pwCVnZ for the d block, and aug-cc-pwCVnZ less its highest diffuse shell for the heavier p block, with core potentials from Cu on. The d block's outer cores and the heavier p block's d shells are correlated, and other cores are frozen. On 14 small reactions of ours, the local approximation was 0.014 eV (0.6% of their mean size) from canonical CCSD(T) on average, and at most 0.04 eV (3%), and bound every complex a little too weakly.", "charges_and_bond_orders": "Charges, Wiberg's bond orders (both in intrinsic atomic orbitals) and frontier levels are ωB97M-V's in SMD. Atoms are numbered by their lines in that point's own structure, and angles are in degrees.", "free_energies": "A free energy adds to each method's energy the zero-point and thermal terms of a rigid rotor and harmonic oscillator, with Grimme's free-rotor entropy for soft modes, at 1 mol/L. Each state is the lowest arrangement that was found for it, with no symmetry number or entropy of conformers, so values are for one bond. Changes of conformer and of hydrogen bonds, the moves of protons away from an intermediate's centre or within the reactants' and products' complexes, and a metal's uptake of water are all taken to be fast.", "barriers_and_rates": "The barrier is the largest rise in free energy along the path, from the separate reactants, their complex, or any intermediate that is reached before that rise's top. B3LYP-D4, with estimated thermal terms, judges which minima off the path are so reached. But where such a minimum seemed deep enough to raise the barrier, and its way in lay within about 30 kJ/mol of that top, ωB97M-V at 25 °C settles it for all methods. Every method's barrier is along the path that is lowest by ωB97M-V, which needn't be its own lowest. Rates are Eyring's, with no tunnelling or recrossing. The continuum is that of pure water at 25 °C at every temperature, which is a rough stand-in for a hot or concentrated bath, and its own entropy is counted in the energy. Bringing molecules together costs a gas's entropy here, so a barrier from the separate reactants probably grows too fast with temperature, by roughly 15 kJ/mol in 100 K, and these rates give no reliable activation energy."}, "known_errors": "These calculations missed their check against measurements, in every method. On 31 measured rates of molecules in water, ωB97M-V's barriers are 13 kJ/mol (17%) off on average, which is over a hundredfold in rate. It orders 49 of 53 clearly different pairs of molecules' rates rightly, but its differences are about as far off as the measured ones are large. Against 19 etch rates of Si, Ge and their compounds, each taken as one site's barrier, it's 27 kJ/mol (30%) off, and orders only 16 of 21 clear pairs rightly, so it doesn't predict selectivities. Its 22 activation energies are 30 kJ/mol (51%) too low on average. No molecule tested an oxidation, fluoride's attack on Si, or any bond of Si or Ge but Si–O, and nothing tested HfO₂, ZrO₂, a low-k film or any III–V compound but AlN. For Si–Si and Si–H bonds, ωB97M-V's barriers are 4 kJ/mol (5%) off on average against five etch rates of silicon, in baths with no oxidant. In our own tests, three new searches in place of the one, with an earlier and less thorough way of following them up, moved 102 barriers by 4 kJ/mol (6%) on average, 13 of them by over 10, and by at most 26. Converging and vibrating the structures again in a triple-zeta basis on every atom moved 21 smaller cases' barriers by 1.2 kJ/mol (1.4%) on average, and by at most 4. The forces leave out the grid's response. Adding it, on a finer grid, moved 34 structures' free energies by 0.3 kJ/mol on average (0.4% of a typical barrier), and by at most 3.", "separate_reactants": {"about": "The zero of every level is the cluster alone at 1 mol/L, and the etchant together with its waters at 13.8 mol/L, which is pure water's 55.3 shared among such clusters, each in the continuum.", "cluster": {"centre": "Si2", "centre's_charge": 0.71, "centre's_neighbours": [{"atoms": "Si2–Si7", "group": "SiH₂(Si), which leaves", "length_ang": 2.347, "bond_order": 0.97, "charge": 0.19}, {"atoms": "Si2–O1", "group": "OH", "length_ang": 1.676, "bond_order": 0.74, "charge": -0.91, "hydrogen_bonds_accepted": 0, "angle_from_the_leaving_atom": 105}, {"atoms": "Si2–Si3", "group": "SiH₂(Si)", "length_ang": 2.355, "bond_order": 0.95, "charge": 0.17, "angle_from_the_leaving_atom": 110}, {"atoms": "Si2–H9", "group": "H", "length_ang": 1.492, "bond_order": 0.91, "charge": -0.15, "angle_from_the_leaving_atom": 111}], "highest_filled_eV": -9.271, "lowest_empty_eV": 0.668}, "etchant_with_its_waters": {"molecules": "4 H₂O", "highest_filled_eV": -11.552}}, "mechanism": "direct: no adduct of the new group was found to lie on the path", "lowest_path_found": [{"point": "the reactants' complex", "molecules": "Si₆H₁₂O + 4 H₂O", "free_energy_at_25_C_kJ_per_mol": {"ωB97M-V": 13.0, "PBE0-D3(BJ)": 5.5, "r²SCAN-D4": 8.0, "LC-ωPBE-D3(BJ)": 11.2, "ωB97M-V in C-PCM": 17.9}, "energy_without_thermal_terms_by_ωB97M-V_kJ_per_mol": -36.3, "centre": "Si2", "centre's_charge": 0.71, "centre's_neighbours": [{"atoms": "Si2–Si7", "group": "SiH₂(Si), which leaves", "length_ang": 2.358, "bond_order": 0.95, "charge": 0.16}, {"atoms": "Si2–O1", "group": "OH", "length_ang": 1.666, "bond_order": 0.75, "charge": -0.9, "hydrogen_bonds_accepted": 1, "angle_from_the_leaving_atom": 112}, {"atoms": "Si2–Si3", "group": "SiH₂(Si)", "length_ang": 2.356, "bond_order": 0.95, "charge": 0.17, "angle_from_the_leaving_atom": 109}, {"atoms": "Si2–H13", "group": "H", "length_ang": 1.488, "bond_order": 0.93, "charge": -0.13, "angle_from_the_leaving_atom": 109}], "imaginary_modes_counted_as_real_per_cm": ["13i"]}, {"point": "saddle 1", "what": "Between the two ends of its descents, Si2–O8 forms, Si2–Si7 breaks and H27 moves from O8 to O9.", "unstable_mode_per_cm": "39i", "that_mode_mostly_changes": ["Si2–Si7"], "free_energy_at_25_C_kJ_per_mol": {"ωB97M-V": 88.5, "PBE0-D3(BJ)": 90.3, "r²SCAN-D4": 87.7, "LC-ωPBE-D3(BJ)": 106.7, "ωB97M-V in C-PCM": 101.7}, "energy_without_thermal_terms_by_ωB97M-V_kJ_per_mol": 36.3, "centre": "Si2", "centre's_charge": 1.2, "centre's_neighbours": [{"atoms": "Si2–Si7", "group": "SiH₂(Si), which leaves", "length_ang": 3.59, "bond_order": 0.09, "charge": -0.34}, {"atoms": "Si2–O1", "group": "OH", "length_ang": 1.672, "bond_order": 0.69, "charge": -0.9, "hydrogen_bonds_accepted": 1, "angle_from_the_leaving_atom": 69}, {"atoms": "Si2–Si3", "group": "SiH₂(Si)", "length_ang": 2.345, "bond_order": 0.94, "charge": 0.14, "angle_from_the_leaving_atom": 76}, {"atoms": "Si2–O8", "group": "OH", "length_ang": 1.687, "bond_order": 0.71, "charge": -0.85, "hydrogen_bonds_accepted": 1, "angle_from_the_leaving_atom": 171}, {"atoms": "Si2–H13", "group": "H", "length_ang": 1.482, "bond_order": 0.88, "charge": -0.18, "angle_from_the_leaving_atom": 80}]}, {"point": "intermediate 1", "what": "an intermediate with the bond broken and a new group on the centre", "molecules": "Si₆H₁₃O₂⁻ + H₃O⁺ + 2 H₂O", "free_energy_at_25_C_kJ_per_mol": {"ωB97M-V": 75.2, "PBE0-D3(BJ)": 75.1, "r²SCAN-D4": 69.7, "LC-ωPBE-D3(BJ)": 92.9, "ωB97M-V in C-PCM": 90.0}, "energy_without_thermal_terms_by_ωB97M-V_kJ_per_mol": 24.0, "centre": "Si2", "centre's_charge": 1.25, "centre's_neighbours": [{"atoms": "Si2–Si7", "group": "SiH₂(Si), which leaves", "length_ang": 4.343, "bond_order": 0, "charge": -0.3}, {"atoms": "Si2–O1", "group": "OH", "length_ang": 1.651, "bond_order": 0.78, "charge": -0.92, "hydrogen_bonds_accepted": 0, "angle_from_the_leaving_atom": 135}, {"atoms": "Si2–Si3", "group": "SiH₂(Si)", "length_ang": 2.349, "bond_order": 0.92, "charge": 0.11, "angle_from_the_leaving_atom": 71}, {"atoms": "Si2–O9", "group": "OH", "length_ang": 1.67, "bond_order": 0.7, "charge": -0.88, "hydrogen_bonds_accepted": 1, "angle_from_the_leaving_atom": 40}, {"atoms": "Si2–H13", "group": "H", "length_ang": 1.484, "bond_order": 0.88, "charge": -0.18, "angle_from_the_leaving_atom": 115}]}, {"point": "saddle 2", "what": "Between the two ends of its descents, H12 moves from O1 to Si7 and H26 moves from O9 to O1.", "unstable_mode_per_cm": "933i", "that_mode_mostly_changes": ["O1–H12", "Si7–H12"], "free_energy_at_25_C_kJ_per_mol": {"ωB97M-V": 78.8, "PBE0-D3(BJ)": 73.0, "r²SCAN-D4": 62.2, "LC-ωPBE-D3(BJ)": 90.3, "ωB97M-V in C-PCM": 89.8}, "energy_without_thermal_terms_by_ωB97M-V_kJ_per_mol": 38.5, "centre": "Si2", "centre's_charge": 1.23, "centre's_neighbours": [{"atoms": "Si2–Si7", "group": "SiH₂(Si), which leaves", "length_ang": 4.19, "bond_order": 0, "charge": -0.13}, {"atoms": "Si2–O1", "group": "OH", "length_ang": 1.641, "bond_order": 0.79, "charge": -0.93, "hydrogen_bonds_accepted": 1, "angle_from_the_leaving_atom": 38}, {"atoms": "Si2–Si3", "group": "SiH₂(Si)", "length_ang": 2.346, "bond_order": 0.93, "charge": 0.13, "angle_from_the_leaving_atom": 74}, {"atoms": "Si2–O10", "group": "OH", "length_ang": 1.679, "bond_order": 0.72, "charge": -0.88, "hydrogen_bonds_accepted": 1, "angle_from_the_leaving_atom": 129}, {"atoms": "Si2–H13", "group": "H", "length_ang": 1.488, "bond_order": 0.87, "charge": -0.19, "angle_from_the_leaving_atom": 121}], "other_changing_bonds": [{"atoms": "O1–H12", "length_ang": 1.189, "bond_order": 0.43}, {"atoms": "O1–H26", "length_ang": 1.499, "bond_order": 0.2}, {"atoms": "Si7–H12", "length_ang": 1.891, "bond_order": 0.48}, {"atoms": "O9–H26", "length_ang": 1.041, "bond_order": 0.62}]}, {"point": "the products' complex", "molecules": "Si₆H₁₄O₂ + 3 H₂O", "free_energy_at_25_C_kJ_per_mol": {"ωB97M-V": -76.5, "PBE0-D3(BJ)": -56.4, "r²SCAN-D4": -68.7, "LC-ωPBE-D3(BJ)": -64.7, "ωB97M-V in C-PCM": -74.0}, "energy_without_thermal_terms_by_ωB97M-V_kJ_per_mol": -115.6, "centre": "Si2", "centre's_charge": 1.22, "centre's_neighbours": [{"atoms": "Si2–Si7", "group": "SiH₃(Si), which leaves", "length_ang": 4.726, "bond_order": 0, "charge": 0.4}, {"atoms": "Si2–O1", "group": "OH", "length_ang": 1.65, "bond_order": 0.79, "charge": -0.93, "hydrogen_bonds_accepted": 0}, {"atoms": "Si2–Si3", "group": "SiH₂(Si)", "length_ang": 2.351, "bond_order": 0.94, "charge": 0.15}, {"atoms": "Si2–O8", "group": "OH", "length_ang": 1.659, "bond_order": 0.74, "charge": -0.89, "hydrogen_bonds_accepted": 1}, {"atoms": "Si2–H13", "group": "H", "length_ang": 1.483, "bond_order": 0.87, "charge": -0.2}]}], "barrier": {"at_25_C_kJ_per_mol": {"ωB97M-V": 88.5, "PBE0-D3(BJ)": 90.3, "r²SCAN-D4": 87.7, "LC-ωPBE-D3(BJ)": 106.7, "ωB97M-V in C-PCM": 101.7}, "range_over_the_methods_kJ_per_mol": 19.0, "that_range_as_percent_of_ωB97M-V's_barrier": 21, "by_ωB97M-V_it_runs": "from the separate reactants to saddle 1", "its_parts_by_ωB97M-V_kJ_per_mol": {"energy_in_a_vacuum": 105.3, "the_continuum": -68.9, "zero_point_energy": 4.8, "thermal_enthalpy": -2.4, "minus_T_times_entropy": 49.8}, "the_same_rise_by_the_structures'_B3LYP-D4_kJ_per_mol": 105.0}, "rates": [{"celsius": 25, "barrier_by_ωB97M-V_kJ_per_mol": 88.5, "log10_of_the_rate_per_second_in_pure_water": {"ωB97M-V": -2.7, "PBE0-D3(BJ)": -3.0, "r²SCAN-D4": -2.6, "LC-ωPBE-D3(BJ)": -5.9, "ωB97M-V in C-PCM": -5.0}}, {"celsius": 80, "barrier_by_ωB97M-V_kJ_per_mol": 98.4, "log10_of_the_rate_per_second_in_pure_water": {"ωB97M-V": -1.7, "PBE0-D3(BJ)": -1.9, "r²SCAN-D4": -1.6, "LC-ωPBE-D3(BJ)": -4.4, "ωB97M-V in C-PCM": -3.6}}, {"celsius": 160, "barrier_by_ωB97M-V_kJ_per_mol": 113.0, "log10_of_the_rate_per_second_in_pure_water": {"ωB97M-V": -0.7, "PBE0-D3(BJ)": -0.9, "r²SCAN-D4": -0.6, "LC-ωPBE-D3(BJ)": -2.9, "ωB97M-V in C-PCM": -2.3}}], "another_path": {"mechanism": "associative: the centre takes a new group, and the bond breaks afterwards", "points": ["the reactants' complex", {"point": "saddle 3", "what": "Between the two ends of its descents, Si2–O9 forms, H26 moves from O9 to O10 and H29 moves from O10 to O8.", "unstable_mode_per_cm": "574i", "that_mode_mostly_changes": ["O8–H29", "O10–H29"], "free_energy_at_25_C_kJ_per_mol": {"ωB97M-V": 87.6, "PBE0-D3(BJ)": 77.8, "r²SCAN-D4": 72.2, "LC-ωPBE-D3(BJ)": 88.8, "ωB97M-V in C-PCM": 98.2}, "energy_without_thermal_terms_by_ωB97M-V_kJ_per_mol": 38.9, "note": "By ωB97M-V, with the thermal terms, it lies under a neighbouring minimum, and so is no barrier from that side.", "centre": "Si2", "centre's_charge": 0.92, "centre's_neighbours": [{"atoms": "Si2–Si7", "group": "SiH₂(Si), which leaves", "length_ang": 2.535, "bond_order": 0.73, "charge": -0.01}, {"atoms": "Si2–O1", "group": "OH", "length_ang": 1.72, "bond_order": 0.64, "charge": -0.86, "hydrogen_bonds_accepted": 1, "angle_from_the_leaving_atom": 92}, {"atoms": "Si2–Si3", "group": "SiH₂(Si)", "length_ang": 2.354, "bond_order": 0.91, "charge": 0.11, "angle_from_the_leaving_atom": 89}, {"atoms": "Si2–O9", "group": "OH", "length_ang": 1.828, "bond_order": 0.45, "charge": -0.88, "hydrogen_bonds_accepted": 1, "angle_from_the_leaving_atom": 176}, {"atoms": "Si2–H13", "group": "H", "length_ang": 1.499, "bond_order": 0.85, "charge": -0.19, "angle_from_the_leaving_atom": 88}], "other_changing_bonds": [{"atoms": "O8–H29", "length_ang": 1.237, "bond_order": 0.4}, {"atoms": "O9–H26", "length_ang": 1.466, "bond_order": 0.23}, {"atoms": "O10–H26", "length_ang": 1.052, "bond_order": 0.61}, {"atoms": "O10–H29", "length_ang": 1.183, "bond_order": 0.45}]}, {"point": "intermediate 2", "what": "an adduct", "molecules": "Si₆H₁₃O₂⁻ + H₃O⁺ + 2 H₂O", "free_energy_at_25_C_kJ_per_mol": {"ωB97M-V": 88.9, "PBE0-D3(BJ)": 82.7, "r²SCAN-D4": 79.4, "LC-ωPBE-D3(BJ)": 94.6, "ωB97M-V in C-PCM": 99.3}, "energy_without_thermal_terms_by_ωB97M-V_kJ_per_mol": 33.9, "centre": "Si2", "centre's_charge": 0.95, "centre's_neighbours": [{"atoms": "Si2–Si7", "group": "SiH₂(Si), which leaves", "length_ang": 2.584, "bond_order": 0.68, "charge": -0.04}, {"atoms": "Si2–O1", "group": "OH", "length_ang": 1.735, "bond_order": 0.62, "charge": -0.84, "hydrogen_bonds_accepted": 1, "angle_from_the_leaving_atom": 90}, {"atoms": "Si2–Si3", "group": "SiH₂(Si)", "length_ang": 2.349, "bond_order": 0.91, "charge": 0.13, "angle_from_the_leaving_atom": 88}, {"atoms": "Si2–O9", "group": "OH", "length_ang": 1.783, "bond_order": 0.51, "charge": -0.9, "hydrogen_bonds_accepted": 1, "angle_from_the_leaving_atom": 179}, {"atoms": "Si2–H13", "group": "H", "length_ang": 1.497, "bond_order": 0.85, "charge": -0.2, "angle_from_the_leaving_atom": 86}]}, {"point": "saddle 4", "what": "Between the two ends of its descents, Si2–Si7 breaks.", "unstable_mode_per_cm": "16i", "that_mode_mostly_changes": ["Si2–Si7"], "free_energy_at_25_C_kJ_per_mol": {"ωB97M-V": 91.6, "PBE0-D3(BJ)": 89.7, "r²SCAN-D4": 87.5, "LC-ωPBE-D3(BJ)": 106.5, "ωB97M-V in C-PCM": 102.1}, "energy_without_thermal_terms_by_ωB97M-V_kJ_per_mol": 39.3, "centre": "Si2", "centre's_charge": 1.16, "centre's_neighbours": [{"atoms": "Si2–Si7", "group": "SiH₂(Si), which leaves", "length_ang": 3.278, "bond_order": 0.2, "charge": -0.3}, {"atoms": "Si2–O1", "group": "OH", "length_ang": 1.694, "bond_order": 0.67, "charge": -0.87, "hydrogen_bonds_accepted": 1, "angle_from_the_leaving_atom": 178}, {"atoms": "Si2–Si3", "group": "SiH₂(Si)", "length_ang": 2.334, "bond_order": 0.94, "charge": 0.14, "angle_from_the_leaving_atom": 76}, {"atoms": "Si2–O9", "group": "OH", "length_ang": 1.684, "bond_order": 0.68, "charge": -0.88, "hydrogen_bonds_accepted": 1, "angle_from_the_leaving_atom": 80}, {"atoms": "Si2–H13", "group": "H", "length_ang": 1.482, "bond_order": 0.87, "charge": -0.18, "angle_from_the_leaving_atom": 76}]}, "intermediate 1", "saddle 2", "the products' complex"], "barrier_at_25_C_kJ_per_mol": {"ωB97M-V": 91.6, "PBE0-D3(BJ)": 89.7, "r²SCAN-D4": 87.5, "LC-ωPBE-D3(BJ)": 106.5, "ωB97M-V in C-PCM": 102.1}}, "net_reaction": {"about": "That bond's reaction with the neutral reagent, between separate molecules in the continuum with no explicit water, each at 1 mol/L but for water, which is pure. Against eight measured equilibria, ωB97M-V's net reactions are 28 kJ/mol (109%) too favourable for the four in which HF replaces a borate's OH, and 6 (47%) off on average for the rest.", "smiles": "O + O[SiH]1[SiH2][SiH2][SiH2][SiH2][SiH2]1 >> O[SiH](O)[SiH2][SiH2][SiH2][SiH2][SiH3]", "free_energy_at_25_C_kJ_per_mol": {"ωB97M-V": -79.5, "PBE0-D3(BJ)": -61.9, "r²SCAN-D4": -73.3, "LC-ωPBE-D3(BJ)": -66.0, "CCSD(T)": -72.2, "ωB97M-V in C-PCM": -76.7}, "energy_without_thermal_terms_by_ωB97M-V_kJ_per_mol": -101.0}, "other_saddles_or_held_points": {"about": "These are the structures' own B3LYP-D4 energies, with no thermal terms, above the reactants' complex. None is on the paths above.", "list": [{"between": ["the reactants' complex", "an adduct"], "is_a_saddle": true, "energy_kJ_per_mol": 98.7, "changing_bonds_ang": ["O–H 1.53", "Si–O 1.82", "O–H 1.18", "O–H 1.03", "O–H 1.25", "O–H 1.03", "O–H 1.53"]}, {"between": ["intermediate 1", "an adduct"], "is_a_saddle": true, "energy_kJ_per_mol": 113.4, "changing_bonds_ang": ["Si–Si 3.04", "O–H 1.11", "O–H 1.33"]}]}, "starts_in_the_search": 9486, "doubts": ["Some of these results are doubtful; see the notes after them."], "series": ["SiH(OH) in a ring of SiH₂, in which what changes is the ring's size", "SiH(OH)–SiH₂ in the ring SiH(OH)(SiH₂)₅ with each etchant"], "structures_ang": {"the separate cluster": ["O 2.483 -0.339 1.114", "Si 2.031 -0.106 -0.483", "Si 0.535 -1.789 -1.171", "Si -1.268 -1.851 0.333", "Si -2.353 0.231 0.339", "Si -0.854 1.923 0.979", "Si 0.951 1.977 -0.522", "H 2.892 -1.185 1.354", "H 3.239 -0.104 -1.359", "H 1.214 -3.115 -1.232", "H 0.030 -1.465 -2.534", "H -2.225 -2.936 -0.023", "H -0.749 -2.132 1.701", "H -3.530 0.206 1.253", "H -2.848 0.522 -1.035", "H -1.545 3.243 1.021", "H -0.342 1.631 2.346", "H 1.898 3.077 -0.181", "H 0.439 2.212 -1.900"], "the reactants' complex": ["O 1.202 -1.036 1.296", "Si 1.987 -0.090 0.171", "Si 2.341 2.096 0.975", "Si 0.297 3.227 1.220", "Si -0.760 3.366 -0.872", "Si -1.194 1.208 -1.694", "Si 0.819 0.011 -1.874", "O 1.009 -3.738 0.862", "O -1.015 -3.640 -0.968", "O -2.810 -2.083 0.383", "O -1.282 -0.552 2.031", "H 0.263 -0.805 1.567", "H 3.296 -0.763 -0.049", "H 3.087 2.068 2.265", "H 3.169 2.835 -0.020", "H 0.507 4.585 1.796", "H -0.580 2.468 2.155", "H 0.145 4.072 -1.821", "H -2.022 4.151 -0.774", "H -1.861 1.290 -3.024", "H -2.123 0.515 -0.763", "H 0.564 -1.359 -2.405", "H 1.685 0.725 -2.856", "H -0.242 -3.704 -0.352", "H 1.860 -4.060 0.530", "H -0.673 -3.179 -1.749", "H 1.150 -2.778 1.049", "H -3.235 -1.499 -0.264", "H -2.176 -2.631 -0.148", "H -1.540 0.374 1.909", "H -1.869 -1.073 1.422"], "saddle 1": ["O 0.073 0.494 2.235", "Si -1.233 -0.439 1.763", "Si -1.122 -1.170 -0.462", "Si 0.625 -0.180 -1.692", "Si 2.319 -1.749 -2.120", "Si 3.448 -2.160 -0.102", "Si 1.832 -2.301 1.615", "O -2.522 0.648 1.805", "O -2.207 2.813 0.357", "O -2.505 2.247 -2.134", "O 0.240 2.966 1.031", "H 0.875 -0.087 2.156", "H -1.521 -1.490 2.768", "H -2.422 -0.842 -1.125", "H -0.994 -2.652 -0.489", "H 1.180 0.979 -0.940", "H 0.050 0.364 -2.957", "H 1.650 -2.982 -2.631", "H 3.194 -1.254 -3.225", "H 4.414 -3.282 -0.353", "H 4.324 -0.956 0.079", "H 1.242 -3.645 1.220", "H 2.730 -2.792 2.744", "H -2.879 0.896 2.674", "H -1.197 2.957 0.550", "H -2.328 2.584 -0.635", "H -2.445 1.991 0.894", "H -3.242 2.737 -2.534", "H -2.732 1.309 -2.253", "H 0.303 2.088 1.483", "H 0.850 2.907 0.278"], "intermediate 1": ["O 0.178 -2.966 -1.942", "Si -0.562 -2.671 -0.496", "Si -2.252 -1.053 -0.706", "Si -1.273 1.042 -1.156", "Si -2.030 2.651 0.378", "Si -1.982 1.690 2.524", "Si -0.088 0.281 2.653", "O 2.784 1.341 0.580", "O 0.603 -2.108 0.560", "O 2.703 -0.983 -0.467", "O 1.824 -0.929 -2.928", "H 0.683 -2.241 -2.375", "H -1.040 -4.003 -0.051", "H -3.170 -1.451 -1.813", "H -3.064 -0.987 0.539", "H 0.205 0.905 -1.039", "H -1.557 1.429 -2.568", "H -3.388 3.103 -0.046", "H -1.137 3.846 0.299", "H -2.131 2.811 3.511", "H -3.260 0.919 2.639", "H 0.929 1.421 2.546", "H -0.009 0.114 4.163", "H 3.630 1.529 1.019", "H 2.115 1.358 1.297", "H 1.914 -1.462 -0.029", "H 0.323 -1.397 1.247", "H 2.757 -0.039 -0.049", "H 2.453 -0.888 -1.443", "H 1.409 -0.095 -3.204", "H 2.434 -1.168 -3.644"], "saddle 2": ["O 0.419 1.701 -1.121", "Si 0.993 2.418 0.238", "Si -0.329 1.913 2.110", "Si 0.045 -0.297 2.816", "Si -0.802 -1.876 1.297", "Si -2.867 -1.073 0.516", "Si -2.370 0.411 -1.251", "O -0.079 -1.988 -2.909", "O 1.679 -0.223 -2.194", "O 2.509 1.804 0.622", "O 3.057 -0.814 -0.102", "H -0.691 1.273 -1.136", "H 1.178 3.876 0.007", "H 0.040 2.847 3.214", "H -1.773 2.114 1.812", "H -0.646 -0.497 4.123", "H 1.505 -0.477 3.058", "H 0.155 -2.017 0.164", "H -0.867 -3.201 1.980", "H -3.498 -0.387 1.685", "H -3.763 -2.228 0.199", "H -2.418 -0.588 -2.398", "H -3.677 1.134 -1.479", "H 2.894 0.062 0.322", "H -0.037 -2.181 -3.859", "H 1.160 0.587 -1.797", "H 0.997 -0.927 -2.475", "H 3.285 2.267 0.269", "H -0.958 -1.584 -2.773", "H 2.627 -1.464 0.475", "H 2.232 -0.585 -1.412"], "the products' complex": ["O 2.155 2.037 -1.217", "Si 1.256 1.195 -0.120", "Si 2.670 -0.397 0.878", "Si 1.460 -2.283 1.578", "Si -0.254 -1.755 3.093", "Si -1.903 -0.366 2.162", "Si -2.760 -1.280 0.175", "O -0.049 0.460 -0.833", "O 0.534 -1.646 -2.395", "O 0.636 3.813 -2.592", "O -1.584 2.211 -2.319", "H 1.674 2.745 -1.726", "H 0.649 2.126 0.862", "H 3.354 0.209 2.055", "H 3.721 -0.819 -0.090", "H 0.861 -2.947 0.388", "H 2.385 -3.264 2.217", "H -0.903 -3.021 3.539", "H 0.339 -1.105 4.296", "H -1.341 0.987 1.923", "H -3.014 -0.220 3.145", "H -3.893 -2.187 0.510", "H -3.272 -0.224 -0.736", "H 0.136 -0.326 -1.415", "H -1.738 -2.082 -0.540", "H 0.650 -2.432 -1.837", "H 1.397 -1.521 -2.823", "H -0.233 3.345 -2.519", "H 0.512 4.656 -2.131", "H -2.304 2.558 -1.771", "H -1.139 1.532 -1.759"], "saddle 3": ["O -0.472 -1.626 -0.890", "Si -0.116 -0.428 -2.072", "Si 0.210 1.799 -1.382", "Si 0.276 1.803 0.971", "Si 1.816 0.193 1.733", "Si 3.467 0.012 0.075", "Si 2.376 -0.837 -1.846", "O -2.393 -1.513 0.953", "O -1.927 -0.244 -2.239", "O -3.383 0.309 -0.271", "O -1.610 -0.874 3.439", "H 0.304 -2.080 -0.533", "H 0.016 -0.762 -3.527", "H 1.536 2.318 -1.833", "H -0.814 2.797 -1.822", "H -1.084 1.545 1.525", "H 0.700 3.141 1.480", "H 1.121 -1.119 1.868", "H 2.330 0.557 3.085", "H 3.988 1.392 -0.158", "H 4.625 -0.795 0.566", "H 2.787 -2.287 -1.866", "H 3.112 -0.246 -3.016", "H -1.610 -1.625 0.341", "H -2.047 -1.269 1.857", "H -2.795 0.162 -1.130", "H -2.149 0.297 -3.012", "H -3.126 1.166 0.108", "H -2.954 -0.547 0.424", "H -0.779 -1.313 3.685", "H -1.407 0.074 3.489"], "intermediate 2": ["O -0.670 -1.249 -1.197", "Si -0.751 0.318 -1.937", "Si -0.292 2.228 -0.649", "Si 0.524 1.521 1.445", "Si 2.331 0.032 1.200", "Si 3.383 0.589 -0.819", "Si 1.768 0.180 -2.498", "O -0.459 -2.293 2.891", "O -2.492 0.403 -1.565", "O -3.391 0.239 0.919", "O -2.027 -1.904 0.863", "H 0.193 -1.686 -1.219", "H -0.963 0.365 -3.419", "H 0.801 3.020 -1.285", "H -1.419 3.180 -0.394", "H -0.579 0.896 2.230", "H 0.993 2.701 2.228", "H 1.796 -1.360 1.110", "H 3.208 0.077 2.406", "H 3.715 2.042 -0.721", "H 4.687 -0.129 -0.956", "H 2.193 -1.160 -3.048", "H 2.117 1.129 -3.614", "H 0.466 -2.258 2.595", "H -0.566 -3.181 3.270", "H -3.086 0.433 -0.018", "H -3.026 -0.275 -2.009", "H -2.994 0.928 1.474", "H -1.408 -2.050 1.658", "H -1.454 -1.680 0.035", "H -2.599 -1.058 1.023"], "saddle 4": ["O 2.591 1.627 -0.032", "Si 1.613 0.739 1.028", "Si 1.238 -1.250 -0.135", "Si -0.982 -1.374 -0.906", "Si -2.177 -2.965 0.338", "Si -2.392 -2.048 2.490", "Si -0.334 -1.006 3.007", "O -0.012 1.927 -3.102", "O 0.297 1.781 1.157", "O -0.881 2.920 -0.982", "O 2.402 1.434 -2.702", "H 2.879 2.512 0.243", "H 2.372 0.663 2.298", "H 1.554 -2.421 0.723", "H 2.158 -1.346 -1.315", "H -0.972 -1.685 -2.367", "H -1.629 -0.041 -0.762", "H -1.369 -4.220 0.350", "H -3.470 -3.298 -0.333", "H -3.473 -1.021 2.338", "H -2.991 -3.092 3.387", "H -0.656 -0.513 4.411", "H 0.463 -2.242 3.385", "H 1.006 1.670 -2.954", "H -0.510 1.114 -3.300", "H -0.684 3.870 -0.949", "H -0.391 1.383 1.723", "H -0.435 2.521 -0.187", "H -0.387 2.337 -2.200", "H 2.525 1.499 -1.716", "H 2.647 0.525 -2.936"]}, "notes_on_the_results": {"doubts": ["For saddle 4: the surface is so flat that the vibrations don't confirm it as a saddle."]}, "run_times": ["search by a learned potential (OrbMol-v2) plus a model of solvation (31 atoms): 697 s on 32 vCPUs (AMD EPYC).", "convergence of saddles, with the descents to their ends, by B3LYP-D4 in C-PCM water, in PySCF, 6 runs (31 atoms): 882 to 1,281 s each on 16 vCPUs (AMD EPYC, Intel Xeon).", "relaxation of the lowest candidates by B3LYP-D4 in C-PCM water, in PySCF, 5 runs (31 atoms): 51 to 817 s each on 16 vCPUs (AMD EPYC, Intel Xeon).", "vibrations by B3LYP-D4 in C-PCM water, in PySCF, 8 runs (31 atoms): 938 to 1,528 s each on 32 vCPUs (AMD EPYC, Intel Xeon).", "def2-TZVPD single points in PySCF, in four functionals in SMD water, and in ωB97M-V also in C-PCM and a vacuum, 10 runs (31 atoms): 522 to 1,330 s each on 8 vCPUs (AMD EPYC, Intel Xeon).", "search by a learned potential (OrbMol-v2) plus a model of solvation, 3 runs (12 to 22 atoms): 175 to 404 s each on 16 vCPUs (AMD EPYC).", "relaxation of the lowest candidates by B3LYP-D4 in C-PCM water, in PySCF, 2 runs (19 to 22 atoms): 246 to 365 s each on 8 vCPUs (AMD EPYC, Intel Xeon).", "vibrations by B3LYP-D4 in C-PCM water, in PySCF, 2 runs (19 to 22 atoms): 294 to 515 s each on 16 vCPUs (AMD EPYC).", "relaxation of the lowest candidates by B3LYP-D4 in C-PCM water, in PySCF, 2 runs (3 to 12 atoms): 17 to 133 s each on 4 vCPUs (AMD EPYC).", "vibrations by B3LYP-D4 in C-PCM water, in PySCF, 2 runs (3 to 12 atoms): 7 to 235 s each on 4 vCPUs (AMD EPYC, Intel Xeon).", "search by a learned potential (OrbMol-v2) plus a model of solvation (3 atoms): 10 s on 4 vCPUs (AMD EPYC).", "def2-TZVPD single points in PySCF, in four functionals in SMD water, and in ωB97M-V also in C-PCM and a vacuum, 4 runs (3 to 22 atoms): 18 to 582 s each on 4 vCPUs (AMD EPYC)."]}